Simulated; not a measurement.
{"formula": "Sc12Ni5Sn", "space_group": "Immm", "property": "magnetic ordering temperature, exchange couplings and magnons", "method": {"name": "r²SCAN linear response, with a classical Monte Carlo", "program": "The DFT code and UppASD 6.0.2"}, "notes": ["The spins are turned slightly, with all the electrons free to relax, and the energy is mapped on E = −Σ J e·e over pairs of unit vectors, so a positive J favours parallel spins.", "The response is on a k-mesh of 256 points, with 192 empty bands and a smearing of 0.1 eV.", "The model leaves out anisotropy, which can hold a collinear order against a small gain.", "The Curie–Weiss temperature is much rougher than an ordering temperature, and can have the wrong sign where couplings compete.", "A coupling's neighbours are the number of such pairs that an atom of its first site has, on average.", "An element's sites are numbered as they come in the structure.", "The values leave out spin–orbit coupling."], "caution": "Some of these results are doubtful; see the notes after them.", "structure": {"cell": {"a": 8.714, "b": 8.816, "c": 9.233}, "sites": [["Sc", "8l", 0, 0.1966, 0.217], ["Sc", "8m", 0.3013, 0, 0.3224], ["Sc", "8n", 0.2878, 0.1822, 0], ["Ni", "2a", 0, 0, 0], ["Ni", "4g", 0, 0.358, 0], ["Ni", "4j", 0.5, 0, 0.1284], ["Sn", "2c", 0.5, 0.5, 0]], "relaxed_in": "r²SCAN", "starting_structure": "a calculated one from the Alexandria database"}, "values": {"curie_temperature_K": null, "mean_field_temperature_K": null, "curie_weiss_temperature_K": 6.1, "model_keeps_the_order": false, "magnon_bandwidth_meV": null, "mean_spins_with_what_they_induce_μB": {"Ni1": 0.77}, "chief_couplings": [{"pair": "Ni1–Ni1", "distance_Å": 7.73, "neighbours": 8, "J_meV": 0.1}, {"pair": "Ni1–Ni1", "distance_Å": 8.71, "neighbours": 2, "J_meV": 1.47}, {"pair": "Ni1–Ni1", "distance_Å": 8.82, "neighbours": 2, "J_meV": -0.93}, {"pair": "Ni1–Ni1", "distance_Å": 9.23, "neighbours": 2, "J_meV": -0.1}]}, "ground_state": {"method": "r²SCAN", "program": "dft", "energy_above_hull_meV_per_atom": 0, "magnetic_order": "ferromagnetic", "kind_of_order_is_decided_in_this_method": false}, "notes_on_the_results": {"notes": ["No d or f shell in it has a moment of over 0.25 μB, so the model takes the atoms with the largest moments for its spins. Such moments needn't act as rigid spins, so its temperatures may be far off.", "In this calculation it is a metal.", "All of one atom's couplings add up to: Ni1 +1.57 meV. The model fades them out between 7 and 14 Å, and each sum is of the faded ones, though the chief couplings are given whole.", "Cooled in UppASD, the model ends in a spiral or canted state, 1.4 meV per spin below this order. That gain is 63.3% of the cooled state's energy. In that state the Ni1–Ni1 pairs at 7.73 Å that are parallel in this order have a mean cosine of 0.00, and the Ni1–Ni1 pairs at 8.82 Å that are parallel in this order have a mean cosine of −1.00.", "In a classical Monte Carlo (UppASD) the cooled state orders at 9.7 K, against 17 K in mean field. Since that state isn't the collinear order that was calculated, neither of its temperatures is given as a value. Couplings from small turns may not hold so far from the calculated order, so they suggest only that turning some spins would lower it. Moments this small change their size as they turn, which the model leaves out, so the temperatures may be wrong by a factor of two or more.", "The remaining notes are on the crystal's structure and ground state.", "The magnetic order is undecided, since the lowest states are too close to rank with confidence. DFT often gives a metal weak moments that the real one lacks, so this one's may not be real."]}, "run_times": {"this_property": ["r²SCAN single point (18 atoms, 45 k-points, spin-polarised, light settings): 41 s on 4 vCPUs (Intel Xeon).", "r²SCAN single point with exchange couplings (18 atoms, 256 k-points, spin-polarised): 15 min on 16 vCPUs (AMD EPYC).", "UppASD, classical Heisenberg Monte Carlo temperature scan with the model's ground state (1 spin and 13 couplings per cell, supercells of some thousands of spins): 25 s on 16 vCPUs (Intel Xeon).", "Together these used 4.1 vCPU-hours."]}}